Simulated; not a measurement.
{"step": "CH2C(CH)CH2* → CH2C(C)CH2* + H*", "face": "NiAl(100)", "about": "Part of a network of reactions for the thermal atomic layer deposition of NiAl on itself. The slab was cut from the crystal at rev-vdW-DF2's lattice (a = 2.881 Å), and is 8.6 Å thick, with its lowest 57% of atoms held and Al outermost. In rev-vdW-DF2 its surface energy is 26% above that of the lowest face that was tried, (110), at chemical potentials midway between those of the film's equilibria with its two neighbouring solids. In rev-vdW-DF2's tests of this slab with Cl, CO and an adatom, a finer k-mesh than the energies' moved an energy of adsorption by up to 0.02 eV (1.4%), a wider cell (where the site was the same) by 0.007 eV (0.4%), and more held layers by 0.03 eV (1.9%), where the percentages are of those energies' mean size.", "method": "Plane-wave PAW DFT in our DFT code. rev-vdW-DF2 made the structures and vibrations, from starts that learned potentials proposed, and r²SCAN+rVV10, optB88-vdW and RPBE are single points on those structures. optB88-vdW is close kin to rev-vdW-DF2, so their agreement shows little, and RPBE has no dispersion, so it binds large fragments too weakly. A star marks what is adsorbed. Each fragment is alone in its cell on a clean face, where a film that grows is crowded and rough. Energies are electronic, with no zero-point energy unless they say so. The slab is Al48Ni36, with its lowest 48 atoms held, in a cell of 1.00 nm² by 25 Å, with a dipole correction. Its k-mesh is 2×2 shifted for structures and 3×3 shifted for energies, which are extrapolated from a Gaussian smearing of 0.2 eV. Each energy had a search for lower electronic states. rev-vdW-DF2's also tested for a magnet, and the other methods have spin only where it found one. Wavenumbers are with the slab held still, so by the reduced mass the stretch of a bond to one of its atoms is too low, by up to about half where that atom is much the lighter. Reactants and products are each at their lowest found, and apart, from runs that aren't among those timed here. Atoms count as bonded within 1.22 times the sum of their covalent radii plus 0.1 Å, and hollows of different stacking aren't told apart.", "search": "The learned potential PET-MAD began 18 scans and 40 guesses with the bonds half made, and refined the lowest, which it also tried at 24 other places. Another learned potential climbed from 32 copies of the lowest tops. DFT tried 3 of the lowest paths, and a lower one may exist. Moves between sites and conformers are taken to be faster than the step. One calculator jumped between all these structures, which is the likely cause of any warning on its trajectory's energy.", "known_errors": ["Against 15 barriers of small molecules on Ru, Rh, Ir and NiAl, derived from measurements (three are those of functionals that match molecular beams, one of them RPBE), the mean absolute error was 0.41 eV (46% of the mean size) in rev-vdW-DF2, 0.50 (55%) in r²SCAN+rVV10, 0.35 (39%) in optB88-vdW and 0.16 (18%) in RPBE. On average rev-vdW-DF2 put the 7 from the gas 0.56 eV (77%) too low, the 5 splittings on the surface 0.29 eV (31%) too low and the 3 recombinations 0.28 eV (22%) too high. In rev-vdW-DF2, 29 differences between them of over 0.2 eV (0.87 on average) were 58% off, and 86% had the right sign. So rev-vdW-DF2 missed our pass mark (0.2 eV and 25%, with differences under 50% off and 85% right in sign). RPBE met it. Trends between faces are barely tested. No measured case had a halogen, a precursor or a large ligand, or was on Mo or a silicide.", "A random 162 steps were searched again on PET-MAD alone, about three times as hard and from another seed. In rev-vdW-DF2 its top was over 0.1 eV lower (about 14% of a typical barrier) in 24, and that much higher in 11. Only 10 of the lower ones were converged saddles that lead to the products, and those were at most 0.5 eV lower.", "As a test of the program alone, VASP made r²SCAN+rVV10 single points on the same structures for 1099 steps of smaller fragments without spin. Its barriers differed from our DFT code's by a mean 0.004 eV (0.6% of their mean size), and by at most 0.03."], "outcome": "The top is a saddle that was converged on DFT's forces, with a negative curvature along its mode. DFT relaxations from its two sides gave the structures before and after it. Those could stop at 0.05 eV/Å, so either may be a shelf and no true minimum.", "top_above_the_reactants_eV": {"rev-vdW-DF2": 1.78, "r²SCAN+rVV10": 1.87, "optB88-vdW": 1.8, "RPBE": 1.87, "range": "0.09 eV, 5% of their mean size (0.09 eV without RPBE)"}, "reaction_energy_eV": {"rev-vdW-DF2": 0.43, "r²SCAN+rVV10": 0.46, "optB88-vdW": 0.37, "RPBE": 0.5, "range": "0.13 eV, 30% of their mean size (0.09 eV without RPBE)", "signs": "agree"}, "rates": {"about": "By transition-state theory, at kT/h over the highest in free energy of the top and the two sides, with no tunnelling, diffusion or count of equivalent paths. Where two fragments meet, a constant is per site, and is to be multiplied by both coverages. The adsorbate's atoms vibrate harmonically on a rigid slab, with imaginary modes and those under 50 cm⁻¹ raised to that, which understates the entropy of what is loosely bound.", "°C": [200, 300, 400], "forward": {"rev-vdW-DF2_zero_point_change_to_the_top_eV": -0.13, "rev-vdW-DF2_prefactor_over_the_top_at_300_°C_per_s": "6.1e+12", "log10_rate_constant_per_s": {"rev-vdW-DF2": [-4.8, -1.7, 0.5], "r²SCAN+rVV10": [-5.8, -2.5, -0.2], "optB88-vdW": [-5.1, -1.9, 0.3], "RPBE": [-5.8, -2.5, -0.2], "range": [1.0, 0.8, 0.7], "range_without_RPBE": [1.0, 0.8, 0.7]}}, "backward": {"rev-vdW-DF2_zero_point_change_to_the_top_eV": -0.02, "rev-vdW-DF2_prefactor_over_the_top_at_300_°C_per_s": "3.8e+12", "log10_rate_constant_per_s": {"rev-vdW-DF2": [-1.6, 0.9, 2.6], "r²SCAN+rVV10": [-2.3, 0.3, 2.2], "optB88-vdW": [-2.5, 0.1, 2.0], "RPBE": [-1.8, 0.7, 2.5], "range": [0.9, 0.8, 0.6], "range_without_RPBE": [0.9, 0.8, 0.6]}}}, "in_rev-vdW-DF2": {"apart": {"CH2C(CH)CH2*": "C to 2 Al; C to 1 Al (×2)", "CH2C(C)CH2*": "C to 2 Al; C to 1 Al (×2)", "H*": "H to 1 Al"}, "along_the_path": {"before": {"eV_against_the_top_on_the_structures_mesh": -0.12, "parting_C1–H2_Å": 1.24, "bonded": "C to 2 Al; H to 2 Al and 1 Ni; C to 1 Al (×2)"}, "top": {"eV_against_the_top_on_the_structures_mesh": 0.0, "parting_C1–H2_Å": 1.77, "bonded": "C to 2 Al; H to 1 Ni; C to 1 Al (×2)"}, "after": {"eV_against_the_top_on_the_structures_mesh": -0.39, "parting_C1–H2_Å": 2.81, "bonded": "C to 2 Al; H to 2 Al and 2 Ni; C to 1 Al (×2)"}}, "at_the_top": {"bonds_to_the_slab_Å": {"C1–Al(s)": [2.0, 2.0], "H2–Ni(s)": [1.52], "C4–Al(s)": [2.08], "C7–Al(s)": [2.08]}, "own_bonds_Å": {"C1–C3": 1.41, "C3–C4": 1.47, "C4–H5": 1.1, "C4–H6": 1.1, "C3–C7": 1.47, "C7–H8": 1.1, "C7–H9": 1.1}, "bader_charge_e": -2.89, "bader_charges_e": {"C1": -1.36, "H2": -0.4, "C3": -0.02, "C4": -0.57, "H5": 0.01, "H6": 0.0, "C7": -0.57, "H8": 0.01, "H9": 0.0}, "work_function_eV": {"clean": 4.22, "with_it": 4.35}, "d_band_centre_of_the_bonded_atoms_when_clean_eV": -1.98, "largest_move_of_a_slab_atom_Å": 0.18, "wavenumbers_cm-1": "101i 154 254 284 381 394 402 483 512 603 655 695 722 884 896 950 997 1063 1218 1310 1398 1416 1647 2957 2961 3024 3027", "structure_Å": "C1 0.00 0.00 1.43; H2 -0.88 0.58 0.01; C3 -1.06 0.70 2.04; C4 -2.39 0.09 2.13; H5 -2.37 -0.98 2.38; H6 -3.12 0.64 2.74; C7 -1.00 2.17 2.13; H8 -0.01 2.56 2.38; H9 -1.79 2.64 2.74; Al(s) 1.25 0.87 0.14; Al(s) -0.32 -1.49 0.14; Ni(s) -0.91 0.61 -1.50; Al(s) -2.93 0.13 0.12; Al(s) -1.25 2.65 0.12"}}, "run_times": ["a search for a fragment's poses with the learned potential PET-MAD (93 atoms): 624 s on 16 vCPUs (Intel Xeon).", "a search for a step's saddles with the learned potential PET-MAD (93 atoms): 473 s on 16 vCPUs (AMD EPYC).", "rev-vdW-DF2 search for a saddle and its ends in our DFT code, with the learned potential PET-MAD choosing the steps, 2 runs (93 atoms): 299 to 580 s each on 16 vCPUs (AMD EPYC, Intel Xeon).", "rev-vdW-DF2 relaxation of a slab in our DFT code (84 atoms): 53 s on 16 vCPUs (Intel Xeon).", "rev-vdW-DF2 single point on a slab in our DFT code, with a search for lower electronic states, 3 runs (84 to 93 atoms): 25 to 516 s each on 16 vCPUs (AMD EPYC, Intel Xeon).", "r²SCAN+rVV10 single point on a slab in our DFT code, with a search for lower electronic states, 2 runs (84 to 93 atoms): 128 to 214 s each on 16 vCPUs (AMD EPYC, Intel Xeon).", "optB88-vdW single point on a slab in our DFT code, with a search for lower electronic states, 2 runs (84 to 93 atoms): 37 to 41 s each on 16 vCPUs (AMD EPYC).", "RPBE single point on a slab in our DFT code, with a search for lower electronic states, 2 runs (84 to 93 atoms): 43 to 58 s each on 16 vCPUs (Intel Xeon).", "searches for saddles and their ends with a learned potential, and not DFT (93 atoms): 20 s on one shared H100.", "rev-vdW-DF2 force constants of an adsorbate by finite differences in our DFT code, 2 runs (93 atoms): 434 to 625 s each on 16 vCPUs (Intel Xeon)."]}